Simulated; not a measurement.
{"material": "amorphous SiO₂/largely crystalline HfO₂ with an oxide layer of 75% Ta and 25% Nb", "family": "dipole layers between amorphous silica and largely crystalline hafnia", "design": {"dopant": "Ta", "codopant": "Nb", "share": 25}, "added_cations_1e14_per_cm2": {"Nb": 1.81, "Ta": 5.44}, "method": "Learned potentials made this structure. NEP89 quenched the two films, and PET-MAD relaxed them, and then, with every mass set to 25 u, melted the middle of the stack at 5000 K, held it at 3200 K for 4.5 ps, cooled it to 1400 K in 9 ps and then to 100 K, and relaxed it. r²SCAN at 500 eV (PAW, Γ point, dipole correction) then relaxed it for up to 12 steps, towards 0.12 eV/Å. Atoms tagged 0 stayed where the potentials put them, and those tagged 2 moved as one body. The undoped stacks' and crystalline oxides' values were calculated beforehand in the DFT code, with the same PAW files. A threshold shift is the vacuum step of a blank, which is the same stack with a layer of HfO₂, less this stack's.", "check_against_measurements": "This method missed its check: for six elements, differences between mean shifts were 0.32 V off, where 0.25 was allowed and predicting no change gives 0.44. That supports a large change's direction, and not its size. The other quantities are unchecked. No measured shift was compared for Nb.", "limits": "There is no silicon channel, gate metal or fixed charge, and the layer was put at the interface by hand. The potentials have no explicit long-range electrostatics. PET-MAD's energies favour large dipoles more than r²SCAN's do, so it probably exaggerates differences between layers. The slab's free faces can set its gap. The melt's height is fixed by an assumed volume for each oxide, which the added thickness mostly repeats.", "note": "This is one small glass. Its step scatters from glass to glass by 0.6 to 1.2 V, depending on the layer, so only the mean of many is a prediction. A state's shares are as the DFT code divides it among the atoms, and another division would give other shares.", "zero_of_the_shifts": "The blank only adds HfO₂ to HfO₂, which should shift nothing, yet its vacuum step lies 0.26 ± 0.05 V from that of the stack with no layer, for an unknown cause. So the zero of these shifts is unsure by about that much, and those from the blank were mostly more negative than the measured ones. This layer's mean shift is negative from the blank and positive from the stack with no layer, so the calculation doesn't show which way it moves a threshold.", "threshold_shift_of_all_cells_V": {"mean": -0.196, "standard_error": 0.076, "cells": 127, "mean_from_the_stack_with_no_layer": 0.067}, "r2SCAN": {"vacuum_step_hafnia_less_silica_eV": -1.214, "slab_gap_eV": 3.351, "highest_filled_state_shares": {"Si": 0.0, "O": 0.94, "Hf": 0.05, "Ta": 0.0, "Nb": 0.01}, "lowest_empty_state_shares": {"Si": 0.0, "O": 0.33, "Hf": 0.07, "Ta": 0.09, "Nb": 0.51}, "threshold_shift_V": -0.402, "largest_force_left_eV_per_angstrom": 0.291, "dopants": {"Nb": {"effective_coordination_number": 5.2, "oxygen_bond_angstrom": 1.962, "share_of_its_oxygens_on_Si": 0.25, "share_of_its_oxygens_on_Hf": 0.58}, "Ta": {"effective_coordination_number": 4.96, "oxygen_bond_angstrom": 1.933, "share_of_its_oxygens_on_Si": 0.39, "share_of_its_oxygens_on_Hf": 0.43}}, "Si_O_Si_bridges": 42, "oxygens_on_one_Si": 12, "O_O_bonds": 0}, "structure_from_the_learned_potentials": {"cell_angstrom": [10.5, 10.5, 30.0], "elements": "Si O Si O O O O O O Si O O O O Si Si O Si O Si O O O O Si O Si Si O O Si O O Si Si Si O O O Si O Si O O O Si Si Si Si O O O O O O O O O O O Si Si O O Si O O Si O O O O Hf O O O O O O O O O O O Hf Hf Hf O Hf O O O O O Hf Hf O O Hf O Hf O O O Hf O O O O Hf Hf O O Hf O O O O Hf Hf O O Hf Hf O O Hf O O Hf O O O Hf Hf O O O Hf O Hf O Hf O O O O O Ta O O Ta Ta Ta O O Nb Ta Nb O O O O O O O O O Ta O O O", "tags": "1110101011001010111000011000011000001001101011011110011011100010000111001111212221121112122211122121222212112221222121112112111221111221122122221111111111111111111111111111", "positions_angstrom": [[2.898, 8.636, 11.766], [10.142, 0.999, 10.399], [10.267, 6.54, 13.428], [9.895, 1.526, 6.396], [6.386, 2.839, 12.354], [2.95, 8.216, 5.673], [5.65, 3.294, 17.75], [3.954, 6.67, 9.098], [9.04, 2.589, 12.244], [9.62, 1.106, 11.952], [7.539, 0.433, 5.627], [5.524, 9.154, 5.598], [3.986, 7.72, 12.55], [8.316, 4.594, 8.039], [7.304, 9.782, 11.651], [4.426, 3.384, 8.921], [1.876, 2.005, 10.92], [7.206, 4.77, 9.192], [5.919, 1.309, 14.873], [0.412, 2.685, 6.938], [1.203, 8.597, 7.585], [1.874, 0.763, 8.563], [1.94, 2.366, 6.522], [7.164, 6.337, 9.609], [6.594, 7.171, 10.874], [10.326, 4.081, 6.373], [7.068, 9.426, 6.068], [8.041, 10.284, 8.668], [0.317, 2.795, 8.567], [5.622, 8.272, 10.17], [7.674, 5.535, 14.684], [9.375, 7.399, 7.619], [2.1, 6.208, 7.168], [9.219, 7.242, 6.001], [4.06, 9.236, 6.328], [2.875, 1.327, 7.373], [7.859, 4.62, 13.359], [3.12, 4.274, 8.593], [8.546, 5.795, 5.676], [7.787, 3.587, 12.106], [5.915, 10.234, 12.335], [1.636, 7.568, 6.395], [7.601, 8.177, 11.674], [5.764, 4.244, 8.568], [7.724, 4.064, 10.562], [4.849, 3.173, 12.072], [8.265, 1.59, 6.504], [4.287, 8.225, 9.305], [0.642, 6.931, 10.775], [4.506, 3.228, 10.515], [7.444, 10.299, 10.127], [0.289, 7.352, 5.468], [3.415, 0.221, 6.329], [5.943, 6.19, 11.958], [3.144, 8.914, 10.192], [9.588, 9.929, 8.332], [6.815, 9.9, 16.916], [7.964, 7.706, 16.288], [8.542, 0.003, 12.383], [7.849, 1.303, 8.083], [10.303, 8.498, 8.382], [2.657, 5.803, 8.642], [1.46, 5.963, 9.762], [7.112, 9.356, 7.7], [8.732, 4.411, 6.495], [4.313, 8.902, 7.879], [8.168, 8.371, 5.467], [0.936, 1.657, 9.612], [1.921, 8.095, 18.788], [10.384, 8.055, 9.915], [4.19, 2.051, 8.019], [7.878, 3.098, 6.002], [2.576, 6.944, 16.859], [9.364, 10.175, 15.093], [0.862, 6.144, 20.811], [8.055, 2.205, 16.972], [0.847, 4.183, 24.532], [4.307, 5.65, 20.8], [4.348, 4.183, 24.532], [0.848, 9.432, 24.533], [9.6, 1.774, 22.523], [4.928, 3.344, 20.441], [2.75, 3.012, 16.079], [7.848, 9.431, 24.532], [6.181, 1.446, 16.91], [2.772, 6.998, 20.302], [5.977, 6.986, 20.386], [4.349, 9.432, 24.532], [0.729, 9.75, 18.779], [6.099, 9.749, 22.713], [6.097, 1.776, 22.523], [9.599, 9.748, 22.712], [7.936, 0.522, 20.846], [9.718, 0.97, 18.74], [9.666, 2.072, 20.431], [2.598, 8.281, 24.103], [4.345, 6.992, 24.47], [0.818, 0.445, 20.826], [9.599, 3.032, 24.105], [8.877, 6.621, 14.361], [4.349, 5.617, 23.002], [7.85, 4.182, 24.533], [7.851, 6.99, 24.473], [4.35, 1.742, 24.479], [8.027, 9.87, 18.961], [2.598, 4.501, 22.714], [7.135, 8.223, 19.369], [1.131, 0.52, 16.846], [9.599, 4.496, 22.71], [6.099, 3.031, 24.106], [9.599, 8.281, 24.104], [6.445, 0.734, 18.824], [0.848, 6.99, 24.476], [4.35, 0.37, 23.007], [2.593, 7.027, 22.519], [4.371, 0.842, 20.9], [0.849, 1.741, 24.478], [2.399, 0.446, 18.905], [7.727, 4.335, 18.074], [9.535, 6.75, 20.245], [2.6, 1.779, 22.524], [9.752, 8.725, 19.834], [9.67, 1.06, 16.533], [2.598, 3.033, 24.107], [4.656, 7.662, 17.082], [0.855, 8.015, 16.435], [2.468, 1.746, 20.425], [6.1, 4.499, 22.714], [6.099, 7.025, 22.521], [6.16, 1.755, 20.473], [7.801, 6.032, 20.973], [3.218, 5.794, 18.562], [9.509, 9.52, 17.45], [7.85, 0.367, 23.005], [0.848, 5.618, 23.003], [1.619, 7.67, 11.813], [6.228, 6.403, 14.685], [7.849, 1.74, 24.475], [0.85, 0.369, 23.006], [6.126, 5.49, 18.834], [7.851, 5.616, 23.003], [9.602, 7.024, 22.521], [6.098, 8.282, 24.102], [2.6, 9.753, 22.715], [7.769, 4.816, 16.1], [9.115, 5.581, 18.667], [4.15, 1.822, 12.581], [10.088, 6.261, 11.825], [9.69, 8.403, 15.602], [4.298, 4.453, 12.952], [7.953, 3.061, 19.787], [1.267, 3.972, 15.249], [6.132, 8.3, 16.181], [2.75, 1.508, 17.198], [4.363, 8.156, 20.408], [2.873, 10.062, 12.451], [4.81, 0.282, 13.857], [4.64, 6.243, 13.504], [4.49, 4.347, 18.98], [0.573, 5.299, 14.03], [3.095, 0.746, 14.538], [1.891, 3.07, 13.631], [4.306, 0.631, 16.968], [5.327, 9.08, 14.696], [0.374, 0.848, 12.937], [0.861, 3.011, 20.352], [10.445, 2.823, 15.82], [1.529, 5.32, 16.547], [2.15, 1.439, 12.796], [3.117, 2.831, 18.67], [0.163, 8.03, 13.932], [3.469, 6.457, 14.97]]}, "structure_after_r2SCAN": {"cell_angstrom": [10.5, 10.5, 30.0], "elements": "Si O Si O O O O O O Si O O O O Si Si O Si O Si O O O O Si O Si Si O O Si O O Si Si Si O O O Si O Si O O O Si Si Si Si O O O O O O O O O O O Si Si O O Si O O Si O O O O Hf O O O O O O O O O O O Hf Hf Hf O Hf O O O O O Hf Hf O O Hf O Hf O O O Hf O O O O Hf Hf O O Hf O O O O Hf Hf O O Hf Hf O O Hf O O Hf O O O Hf Hf O O O Hf O Hf O Hf O O O O O Ta O O Ta Ta Ta O O Nb Ta Nb O O O O O O O O O Ta O O O", "tags": "1110101011001010111000011000011000001001101011011110011011100010000111001111212221121112122211122121222212112221222121112112111221111221122122221111111111111111111111111111", "positions_angstrom": [[2.89, 8.542, 11.775], [10.196, 0.924, 10.383], [10.355, 6.147, 13.424], [9.895, 1.526, 6.396], [6.515, 2.548, 12.192], [2.95, 8.216, 5.673], [5.947, 2.74, 17.756], [3.954, 6.67, 9.098], [9.18, 2.54, 12.187], [9.716, 1.034, 11.943], [7.539, 0.433, 5.627], [5.524, 9.154, 5.598], [3.774, 7.34, 12.412], [8.316, 4.594, 8.039], [7.372, 9.746, 11.634], [4.426, 3.384, 8.921], [1.92, 1.923, 10.919], [7.212, 4.739, 9.183], [6.077, 1.022, 14.738], [0.412, 2.685, 6.938], [1.203, 8.597, 7.585], [1.874, 0.763, 8.563], [1.94, 2.366, 6.522], [7.198, 6.3, 9.597], [6.664, 7.171, 10.837], [10.326, 4.081, 6.373], [7.068, 9.426, 6.068], [8.041, 10.284, 8.668], [0.317, 2.795, 8.567], [5.671, 8.249, 10.141], [7.75, 5.315, 14.63], [9.375, 7.399, 7.619], [2.1, 6.208, 7.168], [9.219, 7.242, 6.001], [4.06, 9.236, 6.328], [2.875, 1.327, 7.373], [7.812, 4.452, 13.268], [3.12, 4.274, 8.593], [8.546, 5.795, 5.676], [7.853, 3.429, 12.023], [5.958, 10.049, 12.339], [1.636, 7.568, 6.395], [7.722, 8.156, 11.589], [5.764, 4.244, 8.568], [7.749, 3.997, 10.52], [4.972, 2.933, 12.02], [8.265, 1.59, 6.504], [4.313, 8.218, 9.305], [0.619, 6.961, 10.769], [4.525, 3.13, 10.501], [7.448, 10.323, 10.13], [0.289, 7.352, 5.468], [3.415, 0.221, 6.329], [6.038, 6.227, 11.966], [3.212, 8.924, 10.236], [9.588, 9.929, 8.332], [6.995, 9.531, 16.579], [8.1, 7.283, 16.267], [8.582, -0.007, 12.381], [7.849, 1.303, 8.083], [10.303, 8.498, 8.382], [2.657, 5.803, 8.642], [1.514, 6.024, 9.795], [7.112, 9.356, 7.7], [8.732, 4.411, 6.495], [4.313, 8.902, 7.879], [8.168, 8.371, 5.467], [0.95, 1.646, 9.606], [2.338, 7.645, 18.679], [10.267, 7.99, 9.891], [4.19, 2.051, 8.019], [7.878, 3.098, 6.002], [2.789, 6.582, 16.853], [9.519, 9.684, 14.904], [1.195, 5.61, 20.613], [8.264, 1.817, 16.817], [1.188, 3.637, 24.334], [4.608, 5.111, 20.601], [4.689, 3.637, 24.334], [1.189, 8.886, 24.334], [9.941, 1.228, 22.324], [5.054, 2.77, 20.361], [2.897, 2.842, 16.053], [8.189, 8.885, 24.333], [6.41, 0.98, 16.793], [3.11, 6.504, 20.169], [6.321, 6.446, 20.198], [4.69, 8.885, 24.334], [1.005, 9.162, 18.316], [6.44, 9.203, 22.514], [6.438, 1.23, 22.325], [9.94, 9.202, 22.513], [8.259, -0.011, 20.673], [10.045, 0.498, 18.529], [10.07, 1.554, 20.256], [2.939, 7.735, 23.905], [4.686, 6.445, 24.272], [1.148, 0.005, 20.684], [9.94, 2.486, 23.907], [8.901, 6.454, 14.2], [4.69, 5.07, 22.804], [8.192, 3.636, 24.335], [8.192, 6.444, 24.274], [4.691, 1.196, 24.281], [8.335, 9.379, 18.908], [2.939, 3.954, 22.516], [7.425, 7.729, 19.201], [1.29, 0.074, 16.502], [9.94, 3.95, 22.512], [6.44, 2.485, 23.908], [9.94, 7.734, 23.905], [6.746, 0.192, 18.663], [1.19, 6.444, 24.278], [4.691, -0.177, 22.808], [2.934, 6.481, 22.32], [4.695, 0.271, 20.676], [1.19, 1.195, 24.28], [2.54, 0.021, 18.542], [7.988, 3.819, 17.926], [9.882, 6.212, 20.036], [2.941, 1.233, 22.326], [10.112, 8.176, 19.537], [9.848, 0.63, 16.38], [2.94, 2.487, 23.909], [4.866, 7.321, 17.043], [1.044, 7.84, 16.61], [2.811, 1.189, 20.184], [6.441, 3.953, 22.516], [6.44, 6.478, 22.322], [6.456, 1.296, 20.272], [8.147, 5.507, 20.771], [3.468, 5.286, 18.376], [9.595, 9.14, 17.252], [8.191, -0.18, 22.807], [1.189, 5.072, 22.804], [1.415, 7.945, 11.755], [6.308, 6.175, 14.661], [8.19, 1.194, 24.276], [1.191, -0.177, 22.808], [6.384, 4.955, 18.682], [8.192, 5.07, 22.805], [9.943, 6.478, 22.322], [6.44, 7.735, 23.904], [2.941, 9.206, 22.517], [7.913, 4.489, 15.975], [9.436, 5.019, 18.486], [4.247, 1.607, 12.553], [10.211, 6.103, 11.806], [9.821, 7.998, 15.567], [4.527, 4.239, 12.919], [8.243, 2.53, 19.646], [1.356, 3.692, 15.27], [6.272, 7.897, 16.034], [2.921, 1.092, 16.821], [4.716, 7.612, 20.288], [3.056, 9.884, 12.631], [4.868, -0.022, 13.886], [4.705, 6.046, 13.42], [4.706, 3.813, 18.88], [0.348, 4.731, 13.96], [3.156, 0.666, 14.644], [2.075, 2.936, 13.582], [4.518, 0.232, 16.77], [5.289, 8.718, 14.59], [0.469, 0.729, 12.921], [1.224, 2.524, 20.161], [10.641, 2.462, 15.864], [1.505, 5.146, 16.443], [2.26, 1.322, 12.763], [3.415, 2.326, 18.44], [0.569, 7.406, 14.153], [3.589, 6.159, 14.932]]}, "run_times": ["melt and quench of 2 cells with the learned potential PET-MAD, 64 runs (172 atoms): 3,466 to 6,627 s each on 4 vCPUs (AMD EPYC, Intel Xeon).", "r²SCAN relaxation, 128 runs (172 atoms): 137 to 808 s each on 16 vCPUs (AMD EPYC, Intel Xeon).", "HSE06 single point, 4 runs (172 atoms): 474 to 618 s each on 16 vCPUs (AMD EPYC)."]}